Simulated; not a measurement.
{"formula": "Hg2As3Br", "space_group": "C2/c", "property": "band gap", "method": {"name": "HSE06, without phonons or spin–orbit coupling, but for the values that name the coupling", "program": "dft", "known_error": "In our tests on 150 semiconductors to which it gave 1 to 4 eV, HSE06 missed the measured gap by 0.3 eV on average, and was up to about 1 eV too narrow in ionic ones."}, "notes": ["HSE06's band edges were sought on its k-mesh, at points where the ground state's bands lie at or near their edges, and where its own levels pointed to a narrower gap. So a place that symmetry doesn't fix is usually taken from those bands, and is only rough.", "The change that spin–orbit coupling makes to the gap is from HSE06 made self-consistent with it.", "Coordinates of k are in the reciprocal axes of the conventional cell."], "caution": "The crystal's structure or ground state is in some doubt; see the notes after the results.", "structure": {"cell": {"a": 8.121, "b": 9.32, "c": 8.171, "beta": 99.25}, "sites": [["Hg", "8f", 0.2213, 0.1321, 0.1538], ["As", "4e", 0, 0.295, 0.25], ["As", "8f", 0.1292, 0.4387, 0.4855], ["Br", "4e", 0, 0.8653, 0.25]], "relaxed_in": "r²SCAN+rVV10", "starting_structure": "a calculated one from the Materials Project"}, "values": {"band_gap_eV": 1.46, "gap_type": "indirect", "valence_top_at": "near k = (0.07, 0.94, 0.32)", "conduction_bottom_at": "near k = (0, 0.56, 0)", "least_direct_gap_eV": 1.82, "least_direct_gap_at": "near k = (0, 0.48, 0)", "band_gap_with_spin_orbit_eV": 1.45, "least_direct_gap_with_spin_orbit_eV": 1.79}, "ground_state": {"method": "r²SCAN+rVV10", "program": "dft", "energy_above_hull_meV_per_atom": 0, "band_gap_eV": 1.17, "band_gap_with_spin_orbit_eV": 1.16, "magnetic_order": "none"}, "notes_on_the_results": {"notes": ["The remaining notes are on the crystal's structure and ground state.", "Learned potentials relaxed some other structures of this formula and put them higher, and DFT didn't calculate them, so one may still be lower."]}, "run_times": {"this_property": ["HSE06 single point with band energies, 2 runs (12 atoms): 23 s (16 k-points, bands at 2 k-points) and 54 s (63 k-points, bands at 9 k-points) on 16 vCPUs (AMD EPYC).", "HSE06+SOC single point with band energies (12 atoms, 16 k-points, bands at 2 k-points): 1.7 min on 32 vCPUs (AMD EPYC).", "Together these used 76 vCPU-minutes."]}}